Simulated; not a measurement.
{"formula": "CaCoGa3", "space_group": "I4mm", "property": "plasma frequency and Fermi velocity", "method": {"name": "r²SCAN", "program": "The DFT code and BoltzTraP2 26.3.1", "known_error": "In our tests on 28 metals, its plasma frequencies missed the measured ones by 13% in the median and were mostly too high, most of all in the magnets Fe and FeSn, at 1.7 and 2.6 times the measured."}, "notes": ["BoltzTraP2 interpolated the bands from 1264 irreducible k-points. The sums over the Fermi surface are at 300 K, without spin–orbit coupling, averaged over magnetic domains. The plasma frequency is Drude's, unscreened. All electrons are taken to have one mean free path λ, which isn't calculated. Correlations that make electrons heavier are left out.", "These are the figures of the magnetic order that is given, and can change much with that order.", "The remaining notes are on the crystal's structure and ground state.", "r²SCAN puts the magnetic metals Cr, Fe and Co too low in energy beside many of their compounds, so one that has been made can seem unstable, most of all where that element is among its competing phases."], "caution": "The crystal's structure or ground state is in some doubt; see the notes after the results.", "values": {"plasma_frequency_eV": 3.53, "rms_fermi_velocity_1e5_m_per_s": 3.84, "resistivity_times_mean_free_path_1e-16_ohm_m2": 16.5, "lowest_plasma_frequency_eV": 3.03, "highest_plasma_frequency_eV": 3.75, "resistivity_times_mean_free_path_along_best_axis_1e-16_ohm_m2": 14.6, "resistivity_times_mean_free_path_along_worst_axis_1e-16_ohm_m2": 22.6}, "structure": {"cell": {"a": 4.196, "c": 10.244}, "sites": [["Ca", "2a", 0, 0, 0], ["Co", "2a", 0, 0, 0.3681], ["Ga", "2a", 0, 0, 0.5941], ["Ga", "4b", 0, 0.5, 0.2607]], "relaxed_in": "r²SCAN", "starting_structure": "a calculated one from the Alexandria database"}, "ground_state": {"method": "r²SCAN", "program": "dft", "energy_above_hull_meV_per_atom": 132, "magnetic_order": "antiferromagnetic"}, "notes_on_the_results": {"notes": ["The plasma frequency is 3.75 eV in the ab plane and 3.03 along c, with a root mean square of 3.53. On their own k-mesh, these sums have 0.58 states per eV and atom at the Fermi level.", "The resistivity times λ is 14.6 × 10⁻¹⁶ Ω m² in the ab plane and 22.6 along c, with a harmonic mean of 16.5.", "The remaining notes are on the crystal's structure and ground state.", "DFT often gives a metal weak moments that the real one lacks, so this one's may not be real."]}, "run_times": {"this_property": ["r²SCAN single point with band energies, 8 runs (10 atoms, 576 k-points, spin-polarised): from 26 s (bands at 80 k-points) to 2.4 min (bands at 632 k-points) on 16 vCPUs, summing to 9.8 min.", "BoltzTraP2, band interpolation and Boltzmann transport, 4 runs (10 atoms, 14 bands): from 4 s (80 irreducible k-points) to 11 s (1,264 irreducible k-points) on 4 vCPUs (AMD EPYC), summing to 24 s.", "Together these used 2.6 vCPU-hours."]}}